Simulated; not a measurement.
{"formula": "Ca3YAu4", "space_group": "Im-3m", "property": "Mössbauer parameters", "of": {"nucleus": "197Au"}, "method": {"name": "r²SCAN", "program": "dft", "known_error": "Those of linear gold(I) were 11 to 38% too small, and those of square-planar gold(III) up to 1.9 mm/s off, most of all where the measured one is near zero."}, "notes": ["Spin–orbit coupling is left out, which can move the gradients at and beside Au. In our tests it moved some heavy elements' by next to nothing, and Bi's in Bi₂Se₃ by over half.", "The line was fitted to shifts from −1.47 to +2.45 mm/s, so one outside that range may be further off."], "values": {"sites": {"Au": {"isomer_shift_mm_per_s": null, "quadrupole_splitting_mm_per_s": -0.74, "Vzz_1e21_V_per_m2": -6.95, "asymmetry": 0, "Vzz_axis": "along ⟨111⟩ (towards a neighbouring Y)"}}}, "structure": {"cell": {"a": 7.183}, "sites": [["Ca", "6b", 0, 0.5, 0.5], ["Y", "2a", 0, 0, 0], ["Au", "8c", 0.25, 0.25, 0.25]], "relaxed_in": "r²SCAN", "starting_structure": "a calculated one from the Alexandria database"}, "ground_state": {"method": "r²SCAN", "program": "dft", "energy_above_hull_meV_per_atom": 41, "magnetic_order": "none"}, "notes_on_the_results": {"notes": ["The parameters are for atoms at rest. Velocities are for the γ ray of 77.3 keV. The splitting has the sign of eQVzz, for the ground level's tabulated quadrupole moment Q of +547 mb (Stone, IAEA, INDC(NDS)-0833, 2021).", "At Au the isomer shift comes out as +6.38 mm/s.", "By Löwdin's projections in the DFT code, Au's d orbitals hold 9.67 electrons, and dxy + dx²−y² − (dxz + dyz)/2 − dz² is +0.03, with z along the axis of Vzz. These counts move charge from anions to cations, so they compare only between sites with like neighbours, and to about 0.03 electron. A positive imbalance makes Vzz more positive, but uneven p orbitals, which aren't counted, often outweigh it.", "The isomer shift is against a source in Pt, from the density at the nucleus by a straight line that is fitted to the measured shifts of 12 sites. It misses those by nearly a fifth of their range, so the shift isn't given as a value."]}, "run_times": {"this_property": ["r²SCAN single point with electric field gradients (8 atoms, 13×13×13 k-mesh): 20 s on 4 vCPUs (Intel Xeon).", "r²SCAN single point with electric field gradients on a coarser k-mesh as a check (8 atoms, 10×10×10 k-mesh): 12 s on 4 vCPUs (Intel Xeon).", "r²SCAN single point (8 atoms, 8×8×8 k-mesh): 10 s on 4 vCPUs (AMD EPYC).", "Together these used 2.8 vCPU-minutes."]}}